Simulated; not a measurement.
{"reaction": "[Zr(H₂PO₄)(OH)(H₂O)₆]²⁺ + H₃PO₄ ⇌ [Zr(H₂PO₄)₂(H₂O)₆]²⁺ + H₂O", "what": "Exchange of hydroxide, oxide or water for H₃PO₄, to give Zr(IV) with 2 × phosphate, at a net charge of +2", "ligand": {"name": "phosphate", "as_a_neutral_molecule": "H₃PO₄", "SMILES_without_its_movable_protons,_and_with_its_donors_numbered": "[O-:1]P([O-:2])([O-:3])=[O:4]"}, "about": "An equilibrium in water at 25 °C and infinite dilution, of the sort that decides what wet etches, cleans and polishes dissolve and keep in solution. A complex here has one central atom, and is given in its lowest form found, with whatever number of bound waters that has. Ions and ligands are crossed to fill series, so many of these species would really precipitate, polymerise or react further, or form too slowly to be seen, and none of that is considered.", "series": ["Exchange of hydroxide, oxide or water for H₃PO₄, to give M(IV) with 2 × phosphate, at a net charge of +2", "Exchange of hydroxide, oxide or water for L, with a charge of 0, to give Zr(IV) with 2 × L, at a net charge of +2", "Exchange of hydroxide, oxide or water for H₃PO₄, to give Zr(IV) with n × phosphate, at a net charge of +2", "Exchange of hydroxide, oxide or water for H₃PO₄, to give Zr(IV) with 2 × phosphate, at a net charge of q"], "method": {"solvent": "There are two models of the water, both inside a continuum. The fuller one gives each solute 12 explicit outer waters, beyond any that are bound to its centre. The other has no outer waters. The continuum has no hydrogen bonds, and hydrates small or highly charged ions too weakly, so without outer waters a reaction that neutralises charge is often too favourable by many powers of ten.", "structures": "The learned potential OrbMol-v2, with a cheap continuum and corrections from DFT, searched the number of bound waters, the donors, the protons' places, the shape and the conformation. The lowest forms were then relaxed in B3LYP-D4 by PySCF, in C-PCM water with SMD's radii, with def2-SVP on H to F, def2-TZVP on heavier atoms (less the main groups' f functions), and diffuse functions on N, chalcogens and halogens. They were ranked by their free energy in ωB97M-V, the main method, less 8 kJ/mol for each bound water, which is our estimate of its gain from outer waters. The lowest was given outer waters, as were any close second and any likely form with one or two more bound waters, which may last only among outer ones. The lowest of those was then taken, by that method and the potential's vibrations, or by DFT's own where those were in doubt. It's used in every method. The model with no outer waters uses the form from which that cluster was begun, which needn't be its own lowest. Except under its clusters, a species is described below as it is with no outer waters.", "outer_waters": "The learned potential searched about 250 arrangements of the outer waters on that form, and B3LYP-D4 relaxed the whole of the likeliest cluster in which the solute keeps its protons and ligands. Its vibrations are from one-sided differences of DFT's forces, less the potential's estimate of their anharmonic error. A solute X has the chemical potential of X(H₂O)₁₂, less that of (H₂O)₁₂ at a twelfth of the liquid's concentration. One minimum so stands for the liquid's many arrangements. Bound waters may come off as it relaxes, which leaves more than 12 outer ones, and those further ones are subtracted at water's own chemical potential. The solute's conformation isn't searched again among the waters, so it may keep an inner hydrogen bond that they would really open. A free ligand, or an ion with only water's ligands, usually has the mean of two or three independent searches. Any CCSD(T) value with outer waters is ωB97M-V's, plus what CCSD(T) changes in the reaction without them, in which each proton is for this counted as H₃O⁺ less H₂O. There is none if a species has another form among the waters.", "free_energies": "All methods share the terms for nuclear motion: a rigid rotor with B3LYP-D4's unscaled harmonic vibrations, from differences of its forces, with Grimme's free-rotor entropy for modes under about 100 cm⁻¹. Small imaginary wavenumbers, which waters' nearly free turns often give, count as real. The terms include the spin's multiplicity and the symmetry number, which for a complex and its clusters is that of its donors on the nearest ideal polyhedron, halved if it's chiral and its ligand isn't. A linear complex has the whole molecule's, if that is larger. Other forms, conformers and orbital degeneracy aren't counted. Solutes are at 1 mol/L, and water is the pure liquid.", "stand_ins": "So it searched again, with a closed-shell element standing in for the centre, for the outer waters of [Zr(H₂PO₄)(OH)(H₂O)₆]²⁺, and for the outer waters of [Zr(H₂PO₄)₂(H₂O)₆]²⁺. DFT relaxed both results with the real element, and the second was taken if it was clearly lower or a new form.", "energies": "Final energies are single points by PySCF, in the def2-TZVPD basis with density fitting, in SMD's continuum of water at 25 °C, with SMD18's radii for Br and I and at least 2 Å for each metal. Elements past Kr have def2's scalar-relativistic core potentials, and there is no other relativity, no spin–orbit coupling and no counterpoise correction. The second continuum is C-PCM, with 1.2 times the van der Waals radii (1.32 Å for H, and at least 2.4 Å for metals) and no surface tensions. The values in a vacuum are on the same structures. There most ions with two or more negative charges don't bind their last electrons, which only the basis holds in. ", "water": "With outer waters, a water molecule's chemical potential is the step from (H₂O)₁₂ to (H₂O)₁₃, by the means of about 16 searches of each. Without them, it's that of one molecule in the continuum, at 55.34 mol/L.", "properties": "Charges, spins and Wiberg's bond orders are of ωB97M-V's orbitals in SMD, in intrinsic atomic orbitals that are built on the free atoms' Hartree–Fock orbitals. The frontier levels are that calculation's too, where the lowest empty one is often a diffuse state, and the dipole is about the centre of mass.", "tests": "Of 464 species that were searched again with twice the starts, 13 came out over 14 kJ/mol lower with outer waters, which is 2.5 powers of ten in a constant, and 13 as much higher. The largest fall was 25 kJ/mol. Of 925 searches of outer waters on ions that had several, 1 ended over 25 kJ/mol above their middle one, or the lower of two. Such a stray is left out, but wouldn't be noticed in a complex with a ligand, which nearly always has only one. In 189 reactions with no outer waters, ωB97M-V/def2-QZVPPD was 2.9 kJ/mol from the main method on average (4.2% of their free energies' mean size). In 189 reactions with no outer waters, ωB97M-V by Psi4 was 0.9 kJ/mol from the main method on average (1.3% of their free energies' mean size).", "runs": "The runs below include those on rival forms, whose warnings needn't apply to the forms that are used."}, "results": [{"model": "with 12 outer waters", "equation": "[Zr(H₂PO₄)(OH)(H₂O)₆]²⁺ + H₃PO₄ ⇌ [Zr(H₂PO₄)₂(H₂O)₆]²⁺ + H₂O", "known_error": "We found too few measured constants of this sort to check it. As a rough guide, this is the check of our binding constants. Against 553 binding constants that were measured, or follow from measured constants, ωB97M-V's values with 12 outer waters were 2.5 powers of ten off on average (50% of their mean size), with a mean error of +1.8.", "scatter": "Independent searches of one solute's outer waters scatter by about 6 kJ/mol, which here is a standard deviation of about 1.5 in the value.", "log₁₀ K of exchange": {"ωB97M-V": 3.3, "PBE0-D3(BJ)": 2.1, "r²SCAN-D4": 0.6}, "agreement": "The 3 methods agree in sign, and span 2.7, or 82% of ωB97M-V's value. They share the structures and the model of the water, whose errors aren't in that spread."}, {"model": "with no outer waters", "equation": "[Zr(H₂PO₄)(OH)(H₂O)₆]²⁺ + H₃PO₄ ⇌ [Zr(H₂PO₄)₂(H₂O)₆]²⁺ + H₂O", "known_error": "We found too few measured constants of this sort to check it. As a rough guide, this is the check of our binding constants. Against 553 binding constants that were measured, or follow from measured constants, ωB97M-V's values with no outer waters were 9.3 powers of ten off on average (185% of their mean size), with a mean error of +9.3.", "log₁₀ K of exchange": {"ωB97M-V": 7.9, "PBE0-D3(BJ)": 9.0, "r²SCAN-D4": 8.0, "LC-ωPBE-D3(BJ)": 9.4}, "agreement": "The 4 methods agree in sign, and span 1.5, or 19% of ωB97M-V's value. They share the structures and the model of the water, whose errors aren't in that spread.", "in_another_continuum": {"ωB97M-V in C-PCM": 10.2}}], "free_energy's_parts_kJ_per_mol": {"ωB97M-V energy in a vacuum": -176.6, "ωB97M-V SMD solvation": 104.4, "B3LYP-D4 nuclear motion, with spin and symmetry": 26.8, "total with no outer waters": -45.3, "ωB97M-V change to the model with outer waters": 26.5, "total with 12 outer waters": -18.8}, "species": [{"species": "[Zr(H₂PO₄)(OH)(H₂O)₆]²⁺", "spin": "singlet", "coordination_number": 8, "shape": "dodecahedral", "bonds_to_the_centre": [{"donor": "phosphoryl O of H₂PO₄", "B3LYP-D4_lengths_Å": [2.083], "ωB97M-V_bond_orders": [0.61]}, {"donor": "OH", "B3LYP-D4_lengths_Å": [1.974], "ωB97M-V_bond_orders": [0.94]}, {"donor": "H₂O", "B3LYP-D4_lengths_Å": [2.268, 2.284, 2.313, 2.318, 2.354, 2.369], "ωB97M-V_bond_orders": [0.36, 0.35, 0.34, 0.33, 0.31, 0.3]}], "ωB97M-V_charges_e": {"Zr": 1.79, "H₂PO₄": -0.6, "H₂O, on average": 0.2, "OH": -0.4}, "the_ligands'_movable_protons_are_on": {"phosphoryl O": 2}, "most_positive_proton": {"on": "O", "ωB97M-V_charge_e": 0.446, "B3LYP-D4_bond_length_Å": 0.972}, "ωB97M-V_levels_eV": {"highest filled": -11.204, "lowest empty": 0.336}, "ωB97M-V_dipole_D": 24.41, "ωB97M-V_SMD_solvation_energy_kJ_per_mol": -1079.6, "B3LYP-D4_zero_point_energy_kJ_per_mol": 533.2, "symmetry_number": 0.5, "searched": {"relaxations by the learned potential": 440, "constitutions ranked by DFT": 48, "forms that DFT began to relax": 11}, "other_forms": [{"form": "[Zr(HPO₄)(H₂O)₆]²⁺", "spin": "singlet", "shape": "dodecahedral", "donors": {"phosphoryl O of HPO₄": 2, "H₂O": 6}, "the_ligands'_movable_protons_are_on": {"phosphoryl O": 1}, "free_energy_above_it_with_no_outer_waters_kJ_per_mol": {"ωB97M-V": -8.4, "PBE0-D3(BJ)": -9.4, "r²SCAN-D4": -6.7, "LC-ωPBE-D3(BJ)": -14.1}}, {"form": "[Zr(H₂PO₄)(OH)(H₂O)₅]²⁺", "spin": "singlet", "shape": "pentagonal bipyramidal", "donors": {"phosphoryl O of H₂PO₄": 1, "H₂O": 5, "OH": 1}, "the_ligands'_movable_protons_are_on": {"phosphoryl O": 2}, "free_energy_above_it_with_no_outer_waters_kJ_per_mol": {"ωB97M-V": 1.7, "PBE0-D3(BJ)": -3.7, "r²SCAN-D4": 4.3, "LC-ωPBE-D3(BJ)": -4.9}}], "forms_compared_with_outer_waters": {"about": "Each is from its own search, and as DFT left it. Their free energies are by ωB97M-V and the learned potential's vibrations, and are unsure by about 10 kJ/mol. ", "forms": [{"form": "[Zr(H₂PO₄)(OH)(H₂O)₆]²⁺", "spin": "singlet", "shape": "dodecahedral", "donors": {"phosphoryl O of H₂PO₄": 1, "H₂O": 6, "OH": 1}, "the_ligands'_movable_protons_are_on": {"phosphoryl O": 2}, "free_energy_kJ_per_mol": 0}, {"form": "[Zr(HPO₄)(H₂O)₆]²⁺", "spin": "singlet", "shape": "square antiprismatic", "donors": {"phosphoryl O of HPO₄": 2, "H₂O": 6}, "the_ligands'_movable_protons_are_on": {"phosphoryl O": 1}, "free_energy_kJ_per_mol": 26}]}, "its_clusters_with_outer_waters": [{"hydrogen_bonds_given_to_the_outer_waters": 12, "hydrogen_bonds_taken_from_them": 4, "ωB97M-V_charge_on_them_e": 0.74, "B3LYP-D4_bonds_to_the_centre_Å": {"phosphoryl O of H₂PO₄": [2.072], "OH": [2.055], "H₂O": [2.221, 2.277, 2.293, 2.299, 2.339, 2.411]}, "ωB97M-V_chemical_potential_less_that_with_no_outer_waters_kJ_per_mol": -64.9}]}, {"species": "H₃PO₄", "spin": "singlet", "the_ligands'_movable_protons_are_on": {"phosphoryl O": 3}, "most_positive_proton": {"on": "O", "ωB97M-V_charge_e": 0.447, "B3LYP-D4_bond_length_Å": 0.974}, "ωB97M-V_most_negative_donor's_charge_e": -1.07, "ωB97M-V_levels_eV": {"highest filled": -11.411, "lowest empty": 0.732}, "ωB97M-V_dipole_D": 5.22, "ωB97M-V_SMD_solvation_energy_kJ_per_mol": -77.8, "B3LYP-D4_zero_point_energy_kJ_per_mol": 125.3, "symmetry_number": 1, "searched": {"relaxations by the learned potential": 176, "constitutions ranked by DFT": 1, "forms that DFT began to relax": 5}, "its_clusters_with_outer_waters": [{"hydrogen_bonds_given_to_the_outer_waters": 3, "hydrogen_bonds_taken_from_them": 3, "ωB97M-V_charge_on_them_e": 0.23, "ωB97M-V_chemical_potential_less_that_with_no_outer_waters_kJ_per_mol": -22.8}, {"hydrogen_bonds_given_to_the_outer_waters": 3, "hydrogen_bonds_taken_from_them": 5, "ωB97M-V_charge_on_them_e": 0.2, "ωB97M-V_chemical_potential_less_that_with_no_outer_waters_kJ_per_mol": -31.6}, {"hydrogen_bonds_given_to_the_outer_waters": 3, "hydrogen_bonds_taken_from_them": 4, "ωB97M-V_charge_on_them_e": 0.23, "ωB97M-V_chemical_potential_less_that_with_no_outer_waters_kJ_per_mol": -32.0}]}, {"species": "[Zr(H₂PO₄)₂(H₂O)₆]²⁺", "spin": "singlet", "coordination_number": 8, "shape": "square antiprismatic", "bonds_to_the_centre": [{"donor": "phosphoryl O of H₂PO₄", "B3LYP-D4_lengths_Å": [2.054, 2.079], "ωB97M-V_bond_orders": [0.68, 0.62]}, {"donor": "H₂O", "B3LYP-D4_lengths_Å": [2.253, 2.255, 2.277, 2.288, 2.309, 2.312], "ωB97M-V_bond_orders": [0.38, 0.4, 0.36, 0.36, 0.34, 0.33]}], "ωB97M-V_charges_e": {"Zr": 1.83, "H₂PO₄, on average": -0.51, "H₂O, on average": 0.2}, "the_ligands'_movable_protons_are_on": {"phosphoryl O": 4}, "most_positive_proton": {"on": "O", "ωB97M-V_charge_e": 0.45, "B3LYP-D4_bond_length_Å": 0.974}, "ωB97M-V_levels_eV": {"highest filled": -11.106, "lowest empty": 0.337}, "ωB97M-V_dipole_D": 31.31, "ωB97M-V_SMD_solvation_energy_kJ_per_mol": -1022.2, "B3LYP-D4_zero_point_energy_kJ_per_mol": 600.4, "symmetry_number": 1.0, "searched": {"relaxations by the learned potential": 308, "constitutions ranked by DFT": 30, "forms that DFT began to relax": 9}, "B3LYP-D4_harmonic_wavenumbers_cm⁻¹": "21 50 52 66 83 96 117 134 137 162 164 168 179 184 189 190 201 202 218 220 228 234 237 240 244 265 276 284 287 289 299 309 324 337 340 360 370 373 388 401 415 421 457 466 468 472 500 509 523 527 551 612 618 657 766 769 781 832 847 872 907 920 948 989 1003 1015 1017 1068 1149 1193 1237 1559 1565 1578 1579 1584 1585 2865 3072 3542 3732 3734 3735 3735 3738 3742 3752 3786 3791 3815 3818 3819 3823", "B3LYP-D4_atoms_Å": "Zr 0.000 0.000 0.000; O 3.589 0.354 1.522; P 2.353 0.322 2.537; O 1.232 -0.224 1.659; O 2.689 -0.742 3.657; O 2.126 1.628 3.207; O 0.051 2.042 0.218; P -0.190 3.231 1.174; O 1.166 3.615 1.854; O -0.417 4.533 0.299; O -1.310 2.944 2.122; O 2.120 0.316 -0.802; O -1.564 0.400 1.574; O 0.498 -1.635 -1.505; O -0.563 -1.994 1.028; O -2.021 -0.589 -0.805; O -0.100 0.920 -2.115; H 0.177 -2.480 1.427; H -2.804 -0.349 -0.283; H -0.550 1.780 -2.171; H -1.584 1.337 1.933; H 2.844 0.434 -0.150; H 1.422 -1.696 -1.801; H -1.292 4.593 -0.122; H 2.842 -1.652 3.345; H -2.263 -0.567 -1.745; H 0.148 -2.538 -1.439; H 2.221 0.995 -1.489; H 1.571 2.864 2.406; H -0.411 0.383 -2.863; H 4.381 0.833 1.822; H -1.588 -0.217 2.323; H -1.109 -2.644 0.555", "its_clusters_with_outer_waters": [{"hydrogen_bonds_given_to_the_outer_waters": 12, "hydrogen_bonds_taken_from_them": 3, "ωB97M-V_charge_on_them_e": 0.82, "B3LYP-D4_bonds_to_the_centre_Å": {"phosphoryl O of H₂PO₄": [2.051, 2.071], "H₂O": [2.209, 2.245, 2.271, 2.304, 2.307, 2.359]}, "ωB97M-V_chemical_potential_less_that_with_no_outer_waters_kJ_per_mol": -76.2}], "the_first_cluster's_B3LYP-D4_atoms_Å": "Zr 0.000 0.000 0.000; O 3.331 0.121 2.096; P 1.966 0.045 2.895; O 0.926 -0.296 1.828; O 2.045 -1.202 3.859; O 1.712 1.284 3.691; O -0.315 1.936 0.598; P -0.721 2.913 1.708; O 0.594 3.313 2.498; O -1.140 4.251 0.984; O -1.798 2.388 2.596; O 2.186 0.851 -0.251; O -1.865 -0.050 1.357; O 1.148 -1.338 -1.390; O -0.462 -2.177 0.597; O -1.701 -0.584 -1.282; O 0.142 1.272 -1.876; H 0.161 -2.566 1.259; H -2.338 -1.319 -1.048; H 0.057 2.249 -1.780; H -1.964 0.731 1.959; H 2.811 0.526 0.438; H 1.700 -0.932 -2.093; H -0.720 4.326 0.076; H 1.860 -2.064 3.370; H -1.579 -0.568 -2.266; H 0.680 -2.148 -1.741; H 2.597 0.692 -1.129; H 1.032 2.538 2.992; H -0.272 0.971 -2.721; H 4.064 0.756 2.452; H -1.953 -0.854 1.892; H -0.522 -2.820 -0.146; O -0.125 -3.596 -1.740; H 0.580 -4.289 -1.642; H -0.709 -3.872 -2.461; O -1.015 -0.148 -3.834; H -0.271 -0.660 -4.248; H -1.599 0.138 -4.552; O 2.897 0.105 -2.906; H 3.823 -0.148 -3.049; H 2.769 0.927 -3.407; O 1.174 -1.432 -4.786; H 1.198 -2.355 -4.488; H 1.869 -0.986 -4.265; O -3.395 -2.522 -0.653; H -4.022 -2.732 -1.362; H -2.903 -3.346 -0.505; O 1.449 -3.244 2.295; H 2.117 -3.233 1.561; H 1.388 -4.162 2.600; O 1.980 -5.193 -1.184; H 2.493 -4.467 -0.762; H 2.518 -5.485 -1.936; O 2.430 3.598 0.234; H 2.361 2.636 0.037; H 1.939 3.687 1.074; O 0.186 4.050 -1.344; H 0.219 4.740 -2.023; H 1.081 4.032 -0.924; O 5.008 3.811 1.181; H 5.620 3.761 0.431; H 4.104 3.769 0.782; O 5.137 1.726 2.892; H 6.021 1.331 2.852; H 5.151 2.489 2.251; O 2.982 -2.942 0.094; H 3.888 -2.603 0.145; H 2.461 -2.258 -0.378"}], "run_times": ["a search by a learned potential (OrbMol-v2, with a cheap continuum), with single points and forces by B3LYP-D4 in C-PCM water in PySCF, 3 runs (28 to 36 atoms): 546 to 1,150 s each on 16 vCPUs (AMD EPYC, Intel Xeon).", "relaxation of the likeliest forms by B3LYP-D4 in C-PCM water, in PySCF, 3 runs (28 to 33 atoms): 1,029 to 1,984 s each on 16 vCPUs (AMD EPYC, Intel Xeon).", "a search by a learned potential (OrbMol-v2, with a cheap continuum), with single points by B3LYP-D4 in C-PCM water in PySCF, 2 runs (3 to 8 atoms): 18 to 64 s each on 8 vCPUs (AMD EPYC).", "relaxation of the likeliest forms by B3LYP-D4 in C-PCM water, in PySCF, 2 runs (3 to 8 atoms): 17 to 136 s each on 4 vCPUs (AMD EPYC).", "vibrations by B3LYP-D4 in C-PCM water, in PySCF, 2 runs (3 to 8 atoms): 5 to 113 s each on 4 vCPUs (AMD EPYC).", "def2-TZVPD single points in PySCF, in four functionals in SMD water, and in ωB97M-V also in C-PCM and a vacuum, 8 runs (3 to 25 atoms): 11 to 1,161 s each on 4 vCPUs (AMD EPYC, Intel Xeon).", "def2-TZVPD single points in PySCF, in four functionals in SMD water, and in ωB97M-V also in C-PCM and a vacuum, 6 runs (28 to 33 atoms): 646 to 1,733 s each on 8 vCPUs (AMD EPYC, Intel Xeon).", "vibrations by B3LYP-D4 in C-PCM water, in PySCF, 3 runs (25 to 28 atoms): 939 to 1,244 s each on 16 vCPUs (AMD EPYC, Intel Xeon).", "a search of outer waters by a learned potential (OrbMol-v2, with a cheap continuum), 6 runs (44 to 69 atoms): 655 to 1,762 s each on 32 vCPUs (AMD EPYC, Intel Xeon).", "relaxation with outer waters by B3LYP-D4 in C-PCM water, in PySCF, 6 runs (61 to 69 atoms): 835 to 1,896 s each on 32 vCPUs (AMD EPYC).", "a search of outer waters by a learned potential (OrbMol-v2, with a cheap continuum), with a closed-shell stand-in for the centre, 3 runs (61 to 69 atoms): 1,838 to 2,835 s each on 32 vCPUs (AMD EPYC).", "def2-TZVPD single points in PySCF, in three functionals in SMD water, 2 runs (61 to 64 atoms): 1,249 to 1,322 s each on 32 vCPUs (AMD EPYC, Intel Xeon).", "vibrations with outer waters by B3LYP-D4 in C-PCM water, in PySCF, 13 runs (44 to 69 atoms): 1,465 to 8,455 s each on 32 vCPUs (AMD EPYC, Intel Xeon).", "relaxation with outer waters by B3LYP-D4 in C-PCM water, in PySCF, 3 runs (44 atoms): 554 to 872 s each on 16 vCPUs (AMD EPYC, Intel Xeon).", "def2-TZVPD single points in PySCF, in three functionals in SMD water, 3 runs (44 atoms): 518 to 603 s each on 16 vCPUs (Intel Xeon).", "vibrations by B3LYP-D4 in C-PCM water, in PySCF (33 atoms): 1,557 s on 32 vCPUs (Intel Xeon).", "def2-TZVPD single points in PySCF, in three functionals in SMD water (69 atoms): 1,003 s on 60 vCPUs (Intel Xeon)."]}